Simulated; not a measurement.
{"formula": "Li5TaO5", "space_group": "C2/m", "property": "point defect", "of": {"defect": "Ta vacancy"}, "method": {"name": "HSE06 supercell at one k-point, with the atoms held where r²SCAN left them after a search in PBEsol, and corrected for its size", "program": "VASP 6.6.1, with our DFT code for the band gap and the permittivities, and pydefect 0.10.1 for the correction", "known_error": "This sort of defect wasn't checked systematically, but donors' levels deeper than 0.1 eV were 0.3 eV from measured ones on average, and anion vacancies' 0.5 eV."}, "notes": ["Charges from +3 to −5 were calculated, in a supercell of 88 atoms whose images lie 9.7 Å apart. There, at one mean-value k-point, away from Γ, VASP relaxed 83 defect structures with PBEsol, and then, with r²SCAN, the best at each charge that the defect held. A relaxation stops, often at its first step in the second functional, once it is predicted to gain under 4 meV more in the first or 8 meV in the second, and that gain is counted. One that runs out of steps may have up to 50 meV left. The size correction (after Kumagai and Oba) uses a static permittivity of 12 to 33 by axis.", "In such a compound of Ta, HSE06's gap may be too wide as well as too narrow, and the levels' depths err with it.", "The remaining notes are on the crystal's structure and ground state.", "In a wide-gap oxide of Ti, V, Nb, Ta, Mo or W, the gap in r²SCAN is typically 0 to 15% below the measured edge of absorption, by our tests."], "caution": "Some of these results are doubtful; see the notes after them.", "structure": {"cell": {"a": 9.709, "b": 3.993, "c": 5.794, "beta": 108.64}, "sites": [["Li", "2a", 0, 0, 0], ["Li", "4i", 0.2856, 0, 0.1535], ["Li", "4i", 0.3081, 0, 0.6393], ["Ta", "2c", 0, 0, 0.5], ["O", "2d", 0, 0.5, 0.5], ["O", "4i", 0.1459, 0, 0.3265], ["O", "4i", 0.1569, 0, 0.8177]], "relaxed_in": "r²SCAN", "starting_structure": "a calculated one from the Materials Project"}, "values": {"host_band_gap_eV": 5.37, "stable_charges": null, "transition_levels": [{"charges": "+3/+2", "above_valence_band_eV": null, "below_conduction_band_eV": null}, {"charges": "+2/0", "above_valence_band_eV": null, "below_conduction_band_eV": null}, {"charges": "0/-1", "above_valence_band_eV": 1.91, "below_conduction_band_eV": 3.46}, {"charges": "-1/-2", "above_valence_band_eV": 2.21, "below_conduction_band_eV": 3.16}, {"charges": "-2/-3", "above_valence_band_eV": 2.59, "below_conduction_band_eV": 2.77}, {"charges": "-3/-5", "above_valence_band_eV": 3.65, "below_conduction_band_eV": 1.71}]}, "ground_state": {"method": "r²SCAN", "program": "our DFT code", "energy_above_hull_meV_per_atom": 4, "magnetic_order": "none"}, "notes_on_the_results": {"notes": ["VASP then ran HSE06 on nine of the defect's structures and on the perfect cell, with the atoms held. Those are the states that were stable in r²SCAN or might become so, and the hybrid hasn't tested any other charge. The valence-band top is the perfect cell's highest level, moved by r²SCAN's step from its k-point to the true top, and the gap of 5.4 eV is HSE06's by our DFT code. These values leave out spin–orbit coupling, which narrows the ground state's gap by 0.05 eV.", "The study in r²SCAN has these doubts. At a charge of +2, but for the move of the valence-band top to HSE06's, holes are bound hardly more deeply than in the perfect crystal, if at all, and may lie on the host. So that charge isn't counted. With the Fermi level at the conduction-band bottom, Li on Ta's site and a distant vacancy of Li together cost 2.2 eV less, so there this vacancy may turn into such a pair. Whether a charge more positive than 0 is stable isn't known, since that turns on an energy that this method can't give. The hybrid ran only on its structures, so a level beside a charge of +2 isn't settled here either.", "As the Fermi level rises through the gap, the defect's charge seems to go from +3 to +2, then 0, then −1, then −2, then −3, then −5. (+3/+2) isn't settled, and came out 1.00 eV above the valence-band top and 4.36 eV below the conduction-band bottom. (+2/0) isn't settled, and came out 1.10 eV above the valence-band top and 4.26 eV below the conduction-band bottom. It takes more than one electron at once (negative U), and there the charge +1 lies 0.78 eV higher. (0/−1) lies 1.91 eV above the valence-band top and 3.46 eV below the conduction-band bottom. (−1/−2) lies 2.21 eV above the valence-band top and 3.16 eV below the conduction-band bottom. (−2/−3) lies 2.59 eV above the valence-band top and 2.77 eV below the conduction-band bottom. (−3/−5) lies 3.65 eV above the valence-band top and 1.71 eV below the conduction-band bottom. It takes more than one electron at once, but there the charge −4 lies 0.04 eV higher, so near that a negative U isn't shown.", "Counting from the valence-band top, the study from r²SCAN's energies, in the same gap, has (+3/+2) at 0.92 eV; (+2/0) at 0.92 eV; (0/−2) at 1.98 eV; (−2/−3) at 2.73 eV; (−3/−4) at 3.34 eV; (−4/−5) at 3.79 eV. Not all of that study's levels are settled.", "At a charge of −5, one Li atom nearby moves 2.7 Å, into the empty site, and then has 5 O at 1.99 to 2.24 Å. At a charge of −3, one Li atom nearby moves 3.1 Å, into the empty site, and then has 5 O at 1.99 to 2.31 Å, and two O have formed a bond of 1.52 Å. At a charge of −2, with one unpaired electron and 93% of the atoms' spin on two O, one Li atom nearby moves 3.1 Å, into the empty site, and then has 5 O at 1.92 to 2.23 Å, and two O have formed a bond of 1.51 Å. At a charge of −1, one Li atom nearby moves 2.9 Å, into the empty site, and then has 4 O at 1.82 to 2.11 Å, and 4 atoms have between them formed 2 O–O bonds of 1.52 Å. At a charge of 0, with one unpaired electron and 74% of the atoms' spin on two O, one Li atom nearby moves 2.9 Å, into the empty site, and then has 6 O at 1.87 to 2.14 Å, and 4 atoms have between them formed 2 O–O bonds of 1.40 to 1.55 Å.", "At a charge of +2, HSE06 leaves a force of 1.2 eV/Å, net of any in the perfect cell, on an atom, so that state might gain up to some tenths of an eV by relaxing.", "At a charge of −3 or above, the vacancy's holes can bond the anions around it in many ways. So further starting structures brought those anions together, or moved one towards the empty site. The most promising new structures, if any, were also relaxed in r²SCAN, and count where it finds them clearly lower. A still lower one isn't ruled out. At a charge of −5 the correction for the cell's size is 4.9 eV. It takes the charge as a point, and hasn't been tested here at so high a charge, so what rests on that state is less sure than usual.", "At a charge of −5, −3, −2, −1 and 0 it has in effect become Li on Ta's site beside a vacancy of Li. No barrier to that change was calculated, so a plain vacancy may persist, with other levels. Only the nearest neighbours are listed, so longer bonds may be left out.", "The remaining notes are on the crystal's structure and ground state.", "Learned potentials relaxed some other structures of this formula and put them higher, and DFT didn't calculate them, so one may still be lower."]}, "run_times": {"this_property": ["Our DFT code, r²SCAN single point (11 atoms, 100 k-points): 6 s on 4 vCPUs (AMD EPYC).", "Our DFT code, HSE06 single point with band energies (11 atoms, 50 k-points, bands at 5 k-points): 25 s on 16 vCPUs (AMD EPYC).", "Our DFT code, r²SCAN single point with band energies (11 atoms, 240 k-points, bands at 4 k-points): 8 s on 4 vCPUs (AMD EPYC).", "Our DFT code, r²SCAN DFPT Γ-point phonons, permittivity and Born charges with their ground state (11 atoms, 100 k-points, further k-points of its own for the field's response): 19 s on 16 vCPUs (AMD EPYC).", "pydefect, finite-size charge corrections, 105 runs: 2 to 4 s each on 4 vCPUs, summing to 4.3 min.", "Its runs, timed or not, include those on the perfect crystal, and the semilocal search for the defect's structures."]}}